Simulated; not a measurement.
{"formula": "Bi2Te3", "space_group": "C2/m", "property": "Seebeck coefficient against doping and temperature", "of": {"carriers": "holes"}, "method": {"name": "Boltzmann equation at a constant relaxation time, on r²SCAN's bands with spin–orbit coupling and without rVV10", "program": "The DFT code and BoltzTraP2 26.3.1", "known_error": "In our tests on six undoped semimetals at 300 K, it had the wrong sign in four, and missed the measured coefficients by 9 to 177 μV/K. In later tests with the DFT code on ScAs and WSi₂, whose bands overlap by over 1 eV, it had the right signs, and missed their small coefficients by up to 7 μV/K. In our tests on 18 doped crystals with gaps under 1 eV in r²SCAN, it missed 76 measured coefficients by 24 μV/K in the median, and nine in ten by under 100. Our checks add no k-points between the lines that a note describes, so a value can occasionally be off by several times what they show, above all where many bands cross near an edge, as in a supercell."}, "notes": ["The undoped values hang on the gap, and the coefficient above all on the assumption that electrons and holes have the same relaxation time.", "Each mass is that of one parabolic band with as many holes and the same conductivity or Seebeck coefficient. Those are of the holes alone, and count the undoped crystal's own among them.", "The values without an axis are for grains of all orientations side by side. In so low a symmetry the axes are the conductivity's principal ones, which are found anew at each doping and temperature.", "While one sign of carrier conducts, the coefficient depends on how the relaxation time changes with energy, and not on its length. The second set of values has scattering in proportion to the density of states, which in doped crystals missed measurements by more, nearly always falling short, and sometimes had the wrong sign.", "The highest power factor is sought among the dopings of 10¹⁷ to 10²¹ per cm³ that give the coefficient the carriers' own sign, and leave the Fermi level within 0.5 eV of the gap.", "Doping only moves the Fermi level in the static crystal's bands, which is crude at 10²¹ per cm³. Phonon drag and polarons are left out, and whether the crystal can be so doped or so heated isn't calculated.", "The remaining notes are on the crystal's structure and ground state.", "Without spin–orbit coupling, the gap in r²SCAN+rVV10 of a compound of Pb, Bi or Po can be far wider than the real one, as it is in PbTe and Bi₂Te₃.", "With spin–orbit coupling a gap in r²SCAN+rVV10 is usually too narrow, so it needn't be nearer the real one than the gap without."], "caution": "Some of these results are doubtful; see the notes after them.", "values": {"net_doping_per_cm3": [1e+18, 1e+19, 1e+20, 1e+21], "seebeck_coefficient_microvolt_per_K": {"300 K": [-25, 177, 144, 43], "600 K": [-31, 3, 170, 83], "900 K": [-20, -9, 90, 109]}, "seebeck_coefficient_with_scattering_by_density_of_states_microvolt_per_K": {"300 K": [-134, -39, 55, 3], "600 K": [-101, -101, -24, 24], "900 K": [-77, -78, -71, 25]}, "seebeck_coefficient_by_axis_microvolt_per_K": {"best conducting": {"300 K": [-91, 226, 158, 48], "600 K": [-103, -80, 207, 88], "900 K": [-89, -82, 156, 110]}, "second": {"300 K": [-10, 116, 127, 40], "600 K": [15, 59, 116, 81], "900 K": [41, 55, 3, 110]}, "third": {"300 K": [96, 188, 138, 34], "600 K": [48, 72, 164, 72], "900 K": [19, 27, 97, 104]}}, "conductivity_over_relaxation_time_1e18_per_ohm_m_s": {"300 K": [0.96, 1.2, 7.7, 45], "600 K": [4.5, 4.4, 7.1, 42], "900 K": [9.1, 9.0, 9.6, 38]}, "conductivity_over_relaxation_time_by_axis_1e18_per_ohm_m_s": {"best conducting": {"300 K": [1.3, 1.5, 11, 76], "600 K": [6.0, 5.5, 10, 71], "900 K": [12, 12, 13, 62]}, "second": {"300 K": [1.1, 1.3, 6.9, 32], "600 K": [5.0, 5.0, 6.4, 30], "900 K": [10, 10, 10, 28]}, "third": {"300 K": [0.56, 0.86, 5.3, 27], "600 K": [2.5, 2.5, 4.7, 24], "900 K": [5.2, 5.2, 6.0, 22]}}, "undoped_seebeck_coefficient_microvolt_per_K": {"300 K": -56, "600 K": -35, "900 K": -21}, "undoped_seebeck_coefficient_with_scattering_by_density_of_states_microvolt_per_K": {"300 K": -138, "600 K": -101, "900 K": -77}, "undoped_seebeck_coefficient_by_axis_microvolt_per_K": {"best conducting": {"300 K": -114, "600 K": -105, "900 K": -90}, "second": {"300 K": -46, "600 K": 10, "900 K": 39}, "third": {"300 K": 71, "600 K": 45, "900 K": 18}}, "undoped_conductivity_over_relaxation_time_1e18_per_ohm_m_s": {"300 K": 0.99, "600 K": 4.5, "900 K": 9.1}, "undoped_conductivity_over_relaxation_time_by_axis_1e18_per_ohm_m_s": {"best conducting": {"300 K": 1.3, "600 K": 6.0, "900 K": 12}, "second": {"300 K": 1.1, "600 K": 5.0, "900 K": 10}, "third": {"300 K": 0.55, "600 K": 2.5, "900 K": 5.2}}, "undoped_carriers_of_each_sign_per_cm3": {"300 K": 3.4e+18, "600 K": 2.2e+19, "900 K": 6.1e+19}, "fermi_level_below_the_valence_band_top_eV": {"300 K": [-0.04, -0.01, 0.07, 0.23], "600 K": [-0.07, -0.06, 0.02, 0.21], "900 K": [-0.09, -0.09, -0.03, 0.18]}, "conductivity_mass_in_electron_masses": {"300 K": [0.31, 0.31, 0.37, 0.62], "600 K": [0.44, 0.44, 0.46, 0.67], "900 K": [0.56, 0.56, 0.58, 0.76]}, "seebeck_mass_in_electron_masses": {"300 K": [1.0, 1.1, 1.3, 1.5], "600 K": [1.3, 1.3, 1.3, 1.5], "900 K": [1.4, 1.4, 1.4, 1.4]}, "highest_power_factor_over_relaxation_time_1e10_W_per_m_K2_s": {"300 K": 16, "600 K": 35, "900 K": 47}, "doping_at_that_power_factor_per_cm3": {"300 K": 1e+20, "600 K": 4e+20, "900 K": 7e+20}, "seebeck_coefficient_at_that_power_factor_microvolt_per_K": {"300 K": 128, "600 K": 134, "900 K": 127}, "gap_of_these_bands_eV": 0.05}, "structure": {"cell": {"a": 15.743, "b": 4.322, "c": 10.221, "beta": 94.42}, "sites": [["Bi", "4i", 0.0225, 0, 0.2891], ["Bi", "4i", 0.2319, 0, 0.6937], ["Te", "4i", 0.1737, 0, 0.1364], ["Te", "4i", 0.3641, 0, 0.5049], ["Te", "4i", 0.4288, 0, 0.1387]], "relaxed_in": "r²SCAN+rVV10", "starting_structure": "a calculated one from the Materials Cloud three-dimensional crystals database, as copied in the data set Massive Atomic Diversity"}, "ground_state": {"method": "r²SCAN+rVV10", "program": "dft", "energy_above_hull_meV_per_atom": 66, "magnetic_order": "none"}, "notes_on_the_results": {"notes": ["The undoped crystal's own electrons and holes change the coefficient by 10 μV/K or more up to 10¹⁹ per cm³ at 300 K, up to 10²⁰ at 600 K and up to 10²⁰ at 900 K, and the second set's often at heavier doping and lower temperature too. Those values, of which some even have their sign reversed, hang on the gap, and on giving electrons and holes the same relaxation time. r²SCAN usually makes a gap too narrow. HSE06 gives these bands a gap of 0.13 eV.", "The bands have a gap of 0.05 eV, against a gap of 0.36 eV without spin–orbit coupling. A narrow gap or an overlap can change much with the method, and these results with it.", "Within 0.3 eV of their top, the valence bands have maxima at a point near k = (0, 0.19, 0.5) (2 valleys), at a point near k = (0.5, 0, −0.08) (2 valleys), at a point near k = (0.99, 0.11, 0) (2 valleys, 0.23 eV lower) and at a point near k = (0.24, 0, −0.28) (2 valleys, 0.27 eV lower). Here k is in the reciprocal axes of the conventional cell. Valleys with a barrier of under 15 meV between them count as one. Where two bands cross, the interpolation can make the crossing look like a valley.", "The sums count the calculated bands' states within 1.2 eV of the band edges, with BoltzTraP2's limit on the Fermi function's argument (fd._FD_XMAX) set to 60. For the second set, our script finds the mean squared velocity at each energy in bins of 0.005 meV, on up to eight randomly shifted k-meshes.", "BoltzTraP2 interpolated the bands from 2,221 k-points that symmetry leaves distinct, and misses further points near the edges by about 1 meV. The crystal's lattice planes lie up to 10.2 Å apart, so each k-point near a band edge was put on a line of 12 across the zone, at right angles to those planes. As a check, the sums were repeated with lines of half as many, and with a Fourier series that is smoother from one line to the next, and on a coarser mesh of the interpolated bands, each time with other random shifts. That changes the given tables of Seebeck coefficients and conductivities by 2% or less, with a coefficient's size taken as at least 86 μV/K and at most 500.", "The remaining notes are on the crystal's structure and ground state.", "The crystal lies 66 meV per atom above another structure of this formula, a measured one (COD 9012064) in space group R-3m."]}, "run_times": {"this_property": ["r²SCAN single point, 2 runs (10 atoms): 9 s (36 k-points) and 16 s (120 k-points) on 4 vCPUs (AMD EPYC).", "r²SCAN single point with band energies, 3 runs (10 atoms, 81 k-points): from 9 s (bands at 47 k-points) to 14 s (bands at 132 k-points) on 16 vCPUs, summing to 35 s.", "r²SCAN single point with band energies (10 atoms, 81 k-points, bands at 20 k-points): 16 s on 4 vCPUs (AMD EPYC).", "r²SCAN+SOC single point with band energies, 12 runs (10 atoms, 60 k-points): from 29 s (bands at 36 k-points) to 4.5 min (bands at 248 k-points) on 16 vCPUs, summing to 29 min.", "BoltzTraP2, band interpolation and Boltzmann transport, 4 runs (10 atoms, 9 bands): from 76 s to 2.3 min (both of those: 2,221 irreducible k-points) on 4 vCPUs (AMD EPYC), summing to 7.3 min.", "BoltzTraP2, band interpolation and search for valleys (10 atoms, 9 bands, 741 irreducible k-points): 16 s on 4 vCPUs (AMD EPYC).", "Together these used 8.5 vCPU-hours."]}}